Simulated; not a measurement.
{"formula": "La2Rh2CuGe3", "space_group": "Amm2", "property": "surface energy and work function", "of": {"face": "(0 0 1)", "terminations": ["Ge, with 2 Rh at 1.30 Å, Ge at 2.64 Å and La at 3.85 Å beneath it as cut", "La, with Ge at 1.32 Å and Cu at 2.47 Å beneath it as cut"]}, "method": {"name": "r²SCAN on a slab", "program": "dft", "known_error": "In our r²SCAN tests, work functions were 0.2 eV too low on average and up to 0.7 (37 faces of 16 crystals), and five elements' mean surface energies within 21% of measurement; compounds' are untested."}, "notes": ["The slab was started in the crystal's magnetic order, and no other was tried at the face.", "The surface stress is rough: in our test on one face of a metal, it went from 0.8 to 1.9 N/m with the mesh and the thickness.", "The slab's two sides differ, so its energy and stress are their means, and any pair of numbers is in the order of the terminations.", "The slab is bare and stoichiometric. A learned potential (PET-OMat) chose its cut and starting positions, from which r²SCAN relaxed it, with its middle held. A reconstruction may have been missed, and no other thickness was tried."], "structure": {"cell": {"a": 4.208, "b": 4.226, "c": 17.781}, "sites": [["La", "2a", 0, 0, 0], ["La", "2b", 0.5, 0, 0.2108], ["Rh", "2a", 0, 0, 0.3539], ["Rh", "2b", 0.5, 0, 0.8543], ["Cu", "2a", 0, 0, 0.639], ["Ge", "2a", 0, 0, 0.779], ["Ge", "2b", 0.5, 0, 0.4273], ["Ge", "2b", 0.5, 0, 0.5744]], "relaxed_in": "r²SCAN", "starting_structure": "a calculated one, made by putting other elements into a structure from the Materials Project or the Crystallography Open Database and relaxing it with the learned potential PET-OMat", "slab": {"atoms": 16, "thickness_A": 17.8, "surface_cell": {"a": 4.23, "b": 4.21, "gamma": 90.0}}}, "values": {"mean_surface_energy_J_per_m2": 1.18, "work_function_eV": [4.64, 2.36], "mean_tensile_surface_stress_averaged_over_directions_N_per_m": 0.6, "outer_atoms_move_out_from_slab_middle_A": [{"Ge": -0.16}, {"La": -0.3}]}, "ground_state": {"method": "r²SCAN", "program": "dft", "energy_above_hull_meV_per_atom": 0, "magnetic_order": "none"}, "notes_on_the_results": {"notes": ["The cut breaks 22.5 La–Ge (3.25 Å), 22.5 La–Rh (3.34 to 3.35 Å) and 5.6 Ge–Ge (2.62 Å) bonds per nm², for the two new faces together.", "Another cut of this face gives 1.29 J/m², as the mean of its two sides."]}, "run_times": {"this_property": ["The learned potential PET-OMat, first guess at the structure, which DFT may not use (8 atoms): 11 s on 4 vCPUs (AMD EPYC).", "The learned potential PET-OMat, screening and relaxations of candidate slabs, 3 runs (at most 96 atoms): from 27 s (1 face) to 3.9 min (14 faces) on 16 vCPUs (AMD EPYC), summing to 4.9 min.", "r²SCAN relaxation in a fixed cell, 6 runs (spin-polarised, cell with vacuum): from 1.9 min (24 atoms, 36 k-points, 6 steps) to 17 min (40 atoms, 27 k-points, 9 steps) on 16 vCPUs, summing to 30 min.", "r²SCAN single point, 10 runs: from 32 s (8 atoms, 1,248 k-points) to 7.6 min (32 atoms, 91 k-points, spin-polarised, cell with vacuum) on 16 vCPUs, summing to 27 min.", "Together these used 17 vCPU-hours.", "These runs were for 4 cuts of its faces together."]}}